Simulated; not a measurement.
{"formula": "SrLaAgTe2S", "space_group": "Cmcm", "property": "Seebeck coefficient against doping and temperature", "of": {"carriers": "holes"}, "method": {"name": "Boltzmann equation at a constant relaxation time, on r²SCAN's bands with spin–orbit coupling and without rVV10", "program": "The DFT code and BoltzTraP2 26.3.1", "known_error": "In our only tests with gaps over 1 eV in r²SCAN, on three oxides and TiCoSb, whose gaps reach 2.2 eV, it fell short of all 14 measured coefficients, typically by a third. Our checks add no k-points between the lines that a note describes, so a value can occasionally be off by several times what they show, above all where many bands cross near an edge, as in a supercell."}, "notes": ["Each mass is that of one parabolic band with as many holes and the same conductivity or Seebeck coefficient.", "The values without an axis are for grains of all orientations side by side.", "While one sign of carrier conducts, the coefficient depends on how the relaxation time changes with energy, and not on its length. The second set of values has scattering in proportion to the density of states, which in doped crystals missed measurements by more, nearly always falling short, and sometimes had the wrong sign.", "Doping only moves the Fermi level in the static crystal's bands, which is crude at 10²¹ per cm³. Phonon drag and polarons are left out, and whether the crystal can be so doped or so heated isn't calculated.", "The remaining notes are on the crystal's structure and ground state.", "r²SCAN+rVV10 puts Cu's and Ag's filled d levels too high, so such a compound's gap is typically 0.6 to 1.1 eV too narrow, and can close.", "With spin–orbit coupling a gap in r²SCAN+rVV10 is usually too narrow, so it needn't be nearer the real one than the gap without."], "values": {"net_doping_per_cm3": [1e+18, 1e+19, 1e+20, 1e+21], "seebeck_coefficient_microvolt_per_K": {"300 K": [436, 248, 119, 35], "600 K": [569, 374, 199, 74], "900 K": [635, 445, 257, 108]}, "seebeck_coefficient_with_scattering_by_density_of_states_microvolt_per_K": {"300 K": [360, 171, 44, -17], "600 K": [470, 276, 112, -1], "900 K": [534, 346, 164, 22]}, "seebeck_coefficient_by_axis_microvolt_per_K": {"a": {"300 K": [438, 250, 124, 26], "600 K": [572, 376, 200, 58], "900 K": [630, 440, 250, 90]}, "b": {"300 K": [452, 264, 130, 37], "600 K": [584, 388, 209, 75], "900 K": [647, 454, 264, 106]}, "c": {"300 K": [398, 205, 49, 129], "600 K": [501, 306, 140, 188], "900 K": [613, 434, 269, 211]}}, "conductivity_over_relaxation_time_1e18_per_ohm_m_s": {"300 K": [0.046, 0.44, 3.8, 27], "600 K": [0.038, 0.38, 3.5, 26], "900 K": [0.033, 0.32, 3.1, 23]}, "conductivity_over_relaxation_time_by_axis_1e18_per_ohm_m_s": {"a": {"300 K": [0.071, 0.69, 6.1, 44], "600 K": [0.061, 0.61, 5.8, 40], "900 K": [0.052, 0.52, 4.9, 34]}, "b": {"300 K": [0.043, 0.43, 4.2, 34], "600 K": [0.041, 0.41, 4.0, 32], "900 K": [0.037, 0.37, 3.6, 28]}, "c": {"300 K": [0.023, 0.21, 1.1, 3.6], "600 K": [0.012, 0.12, 0.81, 5.3], "900 K": [0.0084, 0.081, 0.7, 6.3]}}, "undoped_seebeck_coefficient_microvolt_per_K": {"600 K": -31, "900 K": -52}, "undoped_seebeck_coefficient_with_scattering_by_density_of_states_microvolt_per_K": {"600 K": -149, "900 K": -203}, "undoped_seebeck_coefficient_by_axis_microvolt_per_K": {"a": {"600 K": -3, "900 K": -56}, "b": {"600 K": 107, "900 K": 100}, "c": {"600 K": -410, "900 K": -373}}, "undoped_conductivity_over_relaxation_time_1e18_per_ohm_m_s": {"600 K": 5.3e-05, "900 K": 0.0041}, "undoped_conductivity_over_relaxation_time_by_axis_1e18_per_ohm_m_s": {"a": {"600 K": 8.3e-05, "900 K": 0.0066}, "b": {"600 K": 5.1e-05, "900 K": 0.004}, "c": {"600 K": 2.5e-05, "900 K": 0.0018}}, "undoped_carriers_of_each_sign_per_cm3": {"600 K": 660000000000000.0, "900 K": 5.8e+16}, "fermi_level_below_the_valence_band_top_eV": {"300 K": [-0.06, 0.0, 0.1, 0.33], "600 K": [-0.2, -0.08, 0.07, 0.3], "900 K": [-0.36, -0.18, 0.01, 0.27]}, "conductivity_mass_in_electron_masses": {"300 K": [0.61, 0.63, 0.74, 1.0], "600 K": [0.74, 0.74, 0.79, 1.1], "900 K": [0.87, 0.87, 0.91, 1.2]}, "seebeck_mass_in_electron_masses": {"300 K": [0.64, 0.67, 0.96, 1.2], "600 K": [0.9, 0.91, 1.0, 1.3], "900 K": [1.1, 1.1, 1.1, 1.3]}, "highest_power_factor_over_relaxation_time_1e10_W_per_m_K2_s": {"300 K": 6.3, "600 K": 16, "900 K": 28}, "doping_at_that_power_factor_per_cm3": {"300 K": 2e+20, "600 K": 3e+20, "900 K": 5e+20}, "seebeck_coefficient_at_that_power_factor_microvolt_per_K": {"300 K": 91, "600 K": 135, "900 K": 145}, "with_a_coefficient_of_at_least_100_microvolt_per_K": {"highest_power_factor_over_relaxation_time_1e10_W_per_m_K2_s": {"300 K": 6.1}, "doping_at_that_power_factor_per_cm3": {"300 K": 2e+20}, "seebeck_coefficient_at_that_power_factor_microvolt_per_K": {"300 K": 101}}, "gap_of_these_bands_eV": 1.15}, "structure": {"cell": {"a": 4.44, "b": 14.531, "c": 10.882}, "sites": [["Ag", "4c", 0, 0.4805, 0.25], ["Sr", "4c", 0, 0.7257, 0.25], ["La", "4a", 0, 0, 0], ["Te", "8f", 0, 0.3483, 0.0644], ["S", "4c", 0, 0.0779, 0.25]], "relaxed_in": "r²SCAN+rVV10", "starting_structure": "a calculated one from the Open Quantum Materials Database"}, "ground_state": {"method": "r²SCAN+rVV10", "program": "dft", "energy_above_hull_meV_per_atom": 58, "magnetic_order": "none"}, "notes_on_the_results": {"notes": ["The bands have a gap of 1.15 eV, against a gap of 1.29 eV without spin–orbit coupling. r²SCAN puts empty f bands too low and filled ones too high, so these results would be unreliable if the narrow f bands of La lay near a band edge, which this calculation doesn't tell.", "Within 0.3 eV of their top, the valence bands have maxima at Γ (one valley) and at the zone-boundary point k = (0, 0, 0.5) (one valley, 0.14 eV lower). Here k is in the reciprocal axes of the conventional cell. Valleys with a barrier of under 15 meV between them count as one. Where two bands cross, the interpolation can make the crossing look like a valley.", "The sums count the calculated bands' states within 1.2 eV of the band edges, with BoltzTraP2's limit on the Fermi function's argument (fd._FD_XMAX) set to 60. For the second set, our script finds the mean squared velocity at each energy in bins of 0.005 meV, on up to eight randomly shifted k-meshes.", "BoltzTraP2 interpolated the bands from 355 k-points that symmetry leaves distinct, and misses further points near the edges by about 1 meV. The crystal's lattice planes lie up to 10.9 Å apart, so each k-point near a band edge was put on a line of 12 across the zone, at right angles to those planes. As a check, the sums were repeated with lines of half as many, and with a Fourier series that is smoother from one line to the next, each time with other random shifts. That changes the given tables of Seebeck coefficients and conductivities by 3% or less, with a coefficient's size taken as at least 86 μV/K and at most 500.", "The undoped values hang on the gap, and the coefficient above all on the assumption that electrons and holes have the same relaxation time. At 600 and 900 K they hold only for a perfect crystal, since a real one's defects can outnumber so few carriers. At 300 K so few carriers cross the gap that they aren't given.", "The highest power factor is sought among the dopings of 10¹⁷ to 10²¹ per cm³ that give the coefficient the carriers' own sign, and leave the Fermi level within 0.5 eV of the gap. At 300 K its coefficient is under 100 μV/K in size, so the carriers' own conduction of heat would leave a poor thermoelectric."]}, "run_times": {"this_property": ["r²SCAN single point, 2 runs (12 atoms): 10 s (45 k-points) and 20 s (120 k-points) on 4 vCPUs (AMD EPYC).", "r²SCAN single point with band energies (12 atoms, 45 k-points, bands at 52 k-points): 12 s on 16 vCPUs (AMD EPYC).", "r²SCAN single point with band energies (12 atoms, 45 k-points, bands at 13 k-points): 17 s on 4 vCPUs (AMD EPYC).", "r²SCAN+SOC single point with band energies, 3 runs (12 atoms, 45 k-points): from 53 s (bands at 65 k-points) to 67 s (bands at 95 k-points) on 16 vCPUs (Intel Xeon), summing to 3.0 min.", "r²SCAN+SOC single point with band energies (12 atoms, 45 k-points, bands at 209 k-points): 2.5 min on 16 vCPUs (Intel Xeon).", "BoltzTraP2, band interpolation and Boltzmann transport, 3 runs (12 atoms, 10 bands): from 8 s to 9 s (both of those: 355 irreducible k-points) on 4 vCPUs (Intel Xeon), summing to 25 s.", "BoltzTraP2, band interpolation and search for valleys (12 atoms, 10 bands, 152 irreducible k-points): 2 s on 4 vCPUs (Intel Xeon).", "Together these used 96 vCPU-minutes."]}}